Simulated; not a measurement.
{"material": "amorphous SiO₂/largely crystalline HfO₂ with an oxide layer of 50% Nd and 50% Sc, at 3.6×10¹⁴ cations/cm²", "family": "thinner and thicker dipole layers between amorphous silica and largely crystalline hafnia", "design": {"dopant": "Sc", "codopant": "Nd", "share": 50, "cations": 4}, "added_cations_1e14_per_cm2": {"Nd": 1.81, "Sc": 1.81}, "method": "Learned potentials made this structure. NEP89 quenched the two films, and PET-MAD relaxed them, and then, with every mass set to 25 u, melted the middle of the stack at 5000 K, held it at 3200 K for 4.5 ps, cooled it to 1400 K in 9 ps and then to 100 K, and relaxed it. r²SCAN in our DFT code at 500 eV (PAW, Γ point, dipole correction) then relaxed it for up to 12 steps, towards 0.12 eV/Å. Atoms tagged 0 stayed where the potentials put them, and those tagged 2 moved as one body. The undoped stacks' and crystalline oxides' values were calculated beforehand in our DFT code, with the same PAW files. A threshold shift is the vacuum step of a blank, which is the same stack with a layer of HfO₂, less this stack's. The learned potential is poor for open 4f shells, so it melted La in place of Nd, and only the DFT relaxation tells the two apart. There Nd is trivalent, with its 4f electrons held in the core, so their levels are left out of the gap. The blank's layer has as many cations as this one. What HSE06 adds to the blank is taken from a blank with eight. No cell was tested for whether bonds still join the silica to the hafnia.", "check_against_measurements": "At this dose the method failed its check. With La, Al and Y, mean shifts from the blank were 0.165 V off, where predicting no shift gives 0.166, though the three came out in the measured order. From the stack with no layer, which wasn't the check's zero, they were 0.05 V off. The measured values were interpolated or scaled from other doses, and the other elements and quantities are unchecked at this one. No measured shift was compared for Nd. Measured with Sc alone, in other stacks: −0.05 V for a whole film of its oxide, with fixed charge taken out (Adachi et al., ECS Transactions 11(4), 157, 2007).", "limits": "There is no silicon channel, gate metal or fixed charge, and the layer was put at the interface by hand. The potentials have no explicit long-range electrostatics. PET-MAD's energies favour large dipoles more than r²SCAN's do, so it probably exaggerates differences between layers. The slab's free faces can set its gap. The melt's height is fixed by an assumed volume for each oxide, which the added thickness mostly repeats.", "note": "This is one small glass. Its step scatters from glass to glass by 0.6 to 1.2 V, depending on the layer, so only the mean of many is a prediction. A state's shares are as our DFT code divides it among the atoms, and another division would give other shares.", "caution": "Some of these results are doubtful; see the notes after them.", "zero_of_the_shifts": "The blank only adds HfO₂ to HfO₂, which should shift nothing, yet its vacuum step lies 0.21 ± 0.05 V from that of the stack with no layer, for an unknown cause. So the zero of these shifts is unsure by about that much, and those from the blank were mostly more negative than the measured ones.", "threshold_shift_of_all_cells_V": {"mean": -0.239, "standard_error": 0.07, "cells": 127, "mean_from_the_stack_with_no_layer": -0.028}, "r2SCAN": {"vacuum_step_hafnia_less_silica_eV": -1.128, "slab_gap_eV": 4.365, "highest_filled_state_shares": {"O": 0.96, "Si": 0.01, "Hf": 0.02, "Sc": 0.0, "Nd": 0.01}, "lowest_empty_state_shares": {"O": 0.38, "Si": 0.01, "Hf": 0.52, "Sc": 0.08, "Nd": 0.02}, "threshold_shift_V": 0.436, "largest_force_left_eV_per_angstrom": 0.113, "dopants": {"Nd": {"effective_coordination_number": 5.99, "oxygen_bond_angstrom": 2.436, "share_of_its_oxygens_on_Si": 0.62, "share_of_its_oxygens_on_Hf": 0.62}, "Sc": {"effective_coordination_number": 4.3, "oxygen_bond_angstrom": 2.053, "share_of_its_oxygens_on_Si": 0.44, "share_of_its_oxygens_on_Hf": 0.78}}, "Si_O_Si_bridges": 41, "oxygens_on_one_Si": 14, "O_O_bonds": 0}, "structure_from_the_learned_potentials": {"cell_angstrom": [10.5, 10.5, 28.0], "elements": "O Si O O Si O O O O O O O Si Si O O Si Si O O Si O O O O O O Si Si O Si Si O Si Si Si O Si O O O Si Si O O O O O Si Si O O Si Si O O O O O O Si O O O O Si O O O O Si O O O O Hf O O Hf O O O O O O O Hf O O O O O O Hf O O O O Hf O O O Hf Hf O O Hf Hf O O O O O O O O Hf O Hf O Hf Hf O Hf O Hf O Hf O Hf Hf O Hf O O Hf O Hf Hf O O Hf O Hf O Sc Sc O O Nd O Nd O O", "tags": "1110101000100111000001001001111110110001010111110001001000010100101100101222221122111122212121221122121111222111111212221222212121112121222112111111111111", "positions_angstrom": [[2.038, 5.278, 10.442], [2.39, 8.492, 12.392], [10.41, 1.199, 10.544], [10.174, 3.996, 5.367], [4.588, 4.24, 11.987], [6.128, 1.006, 5.845], [6.024, 1.839, 10.43], [4.032, 7.667, 8.468], [0.287, 7.834, 7.683], [8.171, 8.088, 8.033], [5.715, 0.319, 12.438], [9.475, 1.37, 5.758], [5.433, 10.312, 6.739], [2.874, 4.146, 9.627], [9.744, 9.063, 9.989], [8.626, 10.136, 11.891], [9.619, 8.668, 8.433], [2.504, 10.096, 7.001], [2.319, 4.42, 5.746], [2.261, 8.677, 6.199], [0.765, 8.012, 6.139], [6.867, 6.808, 10.111], [1.303, 0.606, 6.628], [10.314, 9.224, 5.528], [5.333, 5.713, 12.142], [5.412, 8.695, 6.422], [7.575, 3.194, 5.669], [1.367, 0.372, 14.119], [5.16, 9.387, 11.93], [4.277, 3.947, 10.448], [6.635, 6.69, 11.71], [6.379, 1.756, 12.009], [10.064, 3.909, 9.924], [4.936, 7.294, 7.164], [5.321, 4.469, 17.892], [0.481, 2.72, 10.578], [6.409, 2.52, 7.971], [6.594, 1.3, 9.033], [6.242, 6.45, 7.611], [1.931, 2.788, 9.822], [8.523, 5.543, 8.591], [9.216, 0.077, 10.46], [10.264, 0.127, 6.412], [8.067, 0.797, 9.561], [0.461, 3.23, 12.145], [3.905, 8.93, 12.868], [6.259, 8.22, 12.165], [7.871, 6.131, 12.52], [9.132, 2.937, 6.076], [0.816, 5.0, 5.999], [6.099, 10.469, 8.222], [2.392, 8.373, 10.749], [6.217, 2.586, 6.346], [9.75, 4.507, 8.465], [10.185, 0.831, 14.117], [9.269, 3.171, 7.68], [0.504, 5.069, 7.597], [4.152, 6.164, 6.288], [0.719, 6.55, 5.435], [4.654, 9.439, 10.376], [3.755, 4.588, 6.518], [4.783, 3.961, 14.924], [2.544, 9.824, 8.593], [3.454, 4.271, 8.082], [1.47, 0.02, 15.685], [7.463, 6.754, 8.604], [1.41, 9.643, 13.025], [3.288, 2.433, 16.576], [3.888, 0.28, 6.598], [4.923, 3.544, 6.02], [3.403, 8.788, 9.525], [9.679, 10.195, 7.875], [8.0, 4.04, 14.576], [2.793, 2.444, 20.613], [0.067, 2.436, 20.807], [4.197, 7.686, 21.103], [2.825, 0.688, 22.564], [8.077, 0.688, 22.564], [2.918, 3.218, 14.835], [9.108, 8.048, 14.237], [0.061, 5.933, 20.812], [8.071, 4.187, 22.578], [0.351, 2.957, 15.412], [4.116, 4.071, 18.978], [4.358, 5.544, 17.078], [9.371, 7.692, 19.035], [9.444, 4.183, 21.103], [2.821, 4.185, 22.573], [0.386, 0.681, 22.622], [3.666, 0.589, 18.817], [2.784, 5.93, 20.616], [6.51, 6.992, 15.037], [8.034, 5.931, 20.618], [8.352, 6.11, 18.306], [8.044, 2.447, 20.617], [0.068, 9.431, 20.804], [7.773, 1.979, 12.838], [4.372, 8.74, 16.405], [1.535, 2.436, 22.195], [8.074, 7.684, 22.568], [2.004, 7.655, 17.754], [5.632, 7.691, 22.633], [6.34, 8.834, 16.177], [7.965, 2.54, 18.452], [8.549, 2.094, 16.603], [9.079, 4.13, 18.841], [4.197, 4.187, 21.102], [6.786, 2.439, 22.2], [5.314, 9.435, 20.811], [6.665, 10.192, 17.64], [2.174, 5.048, 15.234], [9.235, 5.822, 16.474], [7.382, 7.748, 17.505], [1.578, 4.546, 17.98], [0.956, 1.536, 18.097], [0.382, 7.684, 22.628], [2.682, 2.319, 18.429], [5.637, 0.687, 22.625], [9.449, 7.682, 21.1], [5.63, 4.187, 22.632], [8.354, 9.431, 18.39], [4.203, 0.689, 21.099], [2.822, 7.684, 22.57], [6.781, 5.936, 22.203], [5.318, 2.44, 20.81], [8.706, 9.872, 13.811], [5.31, 5.939, 20.817], [3.351, 9.11, 18.09], [2.792, 9.434, 20.615], [2.84, 6.014, 18.46], [9.617, 3.17, 13.77], [5.461, 2.992, 12.593], [1.534, 9.431, 22.195], [8.986, 0.835, 18.967], [8.044, 9.434, 20.616], [10.371, 1.006, 16.571], [0.38, 4.183, 22.629], [9.454, 0.683, 21.098], [6.784, 9.436, 22.197], [9.386, 9.82, 16.729], [7.033, 10.194, 14.809], [1.53, 5.931, 22.199], [4.212, 7.643, 19.025], [8.382, 6.196, 14.481], [10.226, 5.107, 13.809], [0.495, 4.796, 16.283], [1.421, 5.272, 12.364], [6.566, 5.27, 18.455], [2.121, 7.044, 13.03], [6.483, 2.387, 15.193], [2.356, 1.582, 13.747], [4.226, 6.29, 14.749], [6.09, 3.051, 17.494], [3.214, 4.368, 12.871]]}, "structure_after_r2SCAN": {"cell_angstrom": [10.5, 10.5, 28.0], "elements": "O Si O O Si O O O O O O O Si Si O O Si Si O O Si O O O O O O Si Si O Si Si O Si Si Si O Si O O O Si Si O O O O O Si Si O O Si Si O O O O O O Si O O O O Si O O O O Si O O O O Hf O O Hf O O O O O O O Hf O O O O O O Hf O O O O Hf O O O Hf Hf O O Hf Hf O O O O O O O O Hf O Hf O Hf Hf O Hf O Hf O Hf O Hf Hf O Hf O O Hf O Hf Hf O O Hf O Hf O Sc Sc O O Nd O Nd O O", "tags": "1110101000100111000001001001111110110001010111110001001000010100101100101222221122111122212121221122121111222111111212221222212121112121222112111111111111", "positions_angstrom": [[2.024, 5.354, 10.345], [2.423, 8.551, 12.357], [10.444, 1.223, 10.46], [10.174, 3.996, 5.367], [4.609, 4.317, 11.951], [6.128, 1.006, 5.845], [5.942, 1.892, 10.36], [4.032, 7.667, 8.468], [0.287, 7.834, 7.683], [8.171, 8.088, 8.033], [5.704, 0.362, 12.367], [9.475, 1.37, 5.758], [5.433, 10.312, 6.739], [2.886, 4.193, 9.612], [9.721, 9.067, 9.997], [8.84, 10.236, 12.024], [9.619, 8.668, 8.433], [2.504, 10.096, 7.001], [2.319, 4.42, 5.746], [2.261, 8.677, 6.199], [0.765, 8.012, 6.139], [6.805, 6.826, 10.062], [1.303, 0.606, 6.628], [10.314, 9.224, 5.528], [5.403, 5.766, 12.151], [5.412, 8.695, 6.422], [7.575, 3.194, 5.669], [1.535, 0.528, 14.011], [5.198, 9.414, 11.879], [4.314, 4.087, 10.404], [6.691, 6.749, 11.659], [6.36, 1.788, 11.911], [10.09, 3.925, 9.919], [4.936, 7.294, 7.164], [5.639, 4.621, 17.495], [0.509, 2.735, 10.577], [6.409, 2.52, 7.971], [6.594, 1.3, 9.033], [6.242, 6.45, 7.611], [1.979, 2.826, 9.861], [8.523, 5.543, 8.591], [9.253, 0.091, 10.521], [10.264, 0.127, 6.412], [8.02, 0.762, 9.669], [0.472, 3.258, 12.135], [3.968, 8.9, 12.829], [6.315, 8.271, 12.098], [8.009, 6.214, 12.336], [9.132, 2.937, 6.076], [0.816, 5.0, 5.999], [6.099, 10.469, 8.222], [2.405, 8.39, 10.727], [6.217, 2.586, 6.346], [9.75, 4.507, 8.465], [10.39, 1.058, 14.056], [9.269, 3.171, 7.68], [0.504, 5.069, 7.597], [4.152, 6.164, 6.288], [0.719, 6.55, 5.435], [4.665, 9.46, 10.34], [3.755, 4.588, 6.518], [4.86, 4.201, 14.652], [2.544, 9.824, 8.593], [3.454, 4.271, 8.082], [1.659, 0.152, 15.579], [7.463, 6.754, 8.604], [1.509, 9.763, 12.958], [3.613, 2.53, 16.241], [3.888, 0.28, 6.598], [4.923, 3.544, 6.02], [3.415, 8.797, 9.509], [9.679, 10.195, 7.875], [8.021, 4.203, 14.37], [3.145, 2.722, 20.178], [0.419, 2.714, 20.372], [4.549, 7.963, 20.668], [3.177, 0.965, 22.129], [8.428, 0.966, 22.129], [2.962, 3.409, 14.652], [9.315, 8.079, 14.096], [0.413, 6.21, 20.377], [8.423, 4.464, 22.144], [0.736, 3.139, 15.35], [4.453, 4.294, 18.582], [4.807, 5.84, 16.772], [9.67, 7.998, 18.602], [9.796, 4.46, 20.668], [3.173, 4.462, 22.138], [0.738, 0.959, 22.188], [4.022, 0.847, 18.472], [3.136, 6.208, 20.181], [6.622, 7.114, 14.817], [8.386, 6.208, 20.182], [8.621, 6.391, 18.0], [8.395, 2.724, 20.182], [0.419, 9.708, 20.369], [7.735, 2.086, 12.717], [4.403, 8.963, 16.065], [1.886, 2.713, 21.76], [8.425, 7.961, 22.133], [2.173, 7.819, 17.504], [5.984, 7.968, 22.198], [6.361, 8.915, 15.935], [8.215, 2.968, 18.01], [8.832, 2.438, 16.148], [9.536, 4.395, 18.417], [4.549, 4.464, 20.668], [7.137, 2.716, 21.765], [5.665, 9.713, 20.376], [6.778, 10.311, 17.351], [2.382, 5.313, 15.22], [9.438, 6.019, 16.211], [7.502, 7.888, 17.292], [1.939, 4.656, 17.808], [1.318, 1.554, 17.907], [0.734, 7.962, 22.193], [2.961, 2.543, 18.079], [5.989, 0.964, 22.19], [9.801, 7.959, 20.665], [5.982, 4.464, 22.197], [8.504, 9.678, 17.992], [4.554, 0.966, 20.664], [3.173, 7.961, 22.135], [7.133, 6.214, 21.768], [5.67, 2.717, 20.375], [8.948, 9.94, 13.969], [5.662, 6.216, 20.382], [3.438, 9.4, 17.766], [3.143, 9.712, 20.18], [3.174, 6.244, 18.068], [9.71, 3.252, 13.825], [5.399, 2.998, 12.515], [1.885, 9.709, 21.76], [9.26, 1.124, 18.405], [8.395, 9.712, 20.181], [10.567, 1.222, 16.44], [0.731, 4.46, 22.194], [9.806, 0.961, 20.663], [7.135, 9.713, 21.762], [9.456, 10.049, 16.225], [7.111, 10.215, 14.612], [1.881, 6.208, 21.764], [4.466, 7.949, 18.598], [8.467, 6.302, 14.31], [10.351, 5.156, 13.751], [0.707, 4.996, 16.207], [1.38, 5.386, 12.232], [7.04, 5.091, 18.145], [2.131, 7.111, 12.994], [6.473, 2.573, 14.838], [2.529, 1.709, 13.59], [4.314, 6.446, 14.457], [6.279, 3.158, 17.054], [3.187, 4.503, 12.745]]}, "notes_on_the_results": {"known_limit": "Where our DFT code holds a lanthanide's 4f shell in the core, it uses pslibrary's PAW files with an added f projector. That projector was set by agreement with VASP, so a repeat in VASP isn't wholly independent. "}, "run_times": ["melt and quench of 2 cells with the learned potential PET-MAD, 64 runs (154 atoms): 2,997 to 4,966 s each on 4 vCPUs (AMD EPYC, Intel Xeon).", "r²SCAN relaxation in our DFT code, 128 runs (154 atoms): 98 to 805 s each on 16 vCPUs (AMD EPYC, Intel Xeon).", "HSE06 single point in our DFT code, 4 runs (154 atoms): 372 to 585 s each on 16 vCPUs (AMD EPYC)."]}